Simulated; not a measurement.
{"formula": "AgAlS2", "space_group": "I-42d", "property": "surface energy and band edges", "of": {"face": "(1 1 0)", "termination": "S, with AgAl at 0.18 Å beneath it as cut"}, "method": {"name": "r²SCAN on a slab, with HSE06 for the band edges that are marked so", "program": "dft", "known_error": "In our tests on ten faces, ionisation energies were on average 0.4 eV off in HSE06 and 0.8 in r²SCAN, and up to 1.1 and 1.7 too low (MgO), and seven faces' affinities 0.3 and 0.4 eV off on average, and up to 0.9 and 1.2; the surface energy is untested."}, "notes": ["The cut breaks 4.8 Ag–S (2.57 Å) and 4.8 Al–S (2.26 Å) bonds per nm², for the two new faces together.", "The slab is bare and stoichiometric. A learned potential (PET-OMat) chose its cut and starting positions, from which r²SCAN relaxed it, with its middle held. A reconstruction may have been missed.", "The remaining notes are on the crystal's structure and ground state.", "r²SCAN puts Cu's and Ag's filled d levels too high, so such a compound's gap is typically 0.6 to 1.1 eV too narrow, and can close."], "structure": {"cell": {"a": 5.73, "c": 10.345}, "sites": [["Ag", "4a", 0, 0, 0], ["Al", "4b", 0, 0, 0.5], ["S", "8d", 0.2952, 0.25, 0.125]], "relaxed_in": "r²SCAN", "starting_structure": "a calculated one from the Open Quantum Materials Database", "slab": {"atoms": 40, "thickness_A": 20.3, "surface_cell": {"a": 6.57, "b": 6.57, "gamma": 103.9}}}, "values": {"surface_energy_J_per_m2": 0.57, "ionisation_energy_eV": 6.39, "electron_affinity_eV": 3.88, "ionisation_energy_hse06_eV": 6.89, "electron_affinity_hse06_eV": 3.74, "gap_at_face_eV": 2.5, "tensile_surface_stress_averaged_over_directions_N_per_m": 0.5, "outer_atoms_move_out_from_slab_middle_A": {"S": 0.34}}, "ground_state": {"method": "r²SCAN", "program": "dft", "energy_above_hull_meV_per_atom": 0, "magnetic_order": "none"}, "notes_on_the_results": {"notes": ["The remaining notes are on the crystal's structure and ground state.", "The crystal's relaxation began in space group Cc with 8 atoms in the primitive cell, and ended within 0.03 Å of the higher symmetry of space group I-42d."]}, "run_times": {"this_property": ["The learned potential PET-OMat, first guess at the structure, which DFT may not use (8 atoms): 10 s on 4 vCPUs (AMD EPYC).", "The learned potential PET-OMat, screening and relaxations of candidate slabs, 3 runs (at most 128 atoms): from 70 s (1 face) to 5.3 min (13 faces) on 16 vCPUs, summing to 7.7 min.", "r²SCAN single point, 8 runs (cell with vacuum): from 9 s (24 atoms, 16 k-points) to 39 s (72 atoms, 8 k-points) on 16 vCPUs (AMD EPYC), summing to 2.6 min.", "r²SCAN single point, 5 runs: from 12 s (8 atoms, 96 k-points) to 26 s (24 atoms, 6 k-points, cell with vacuum) on 4 vCPUs, summing to 90 s.", "r²SCAN relaxation in a fixed cell, 6 runs (cell with vacuum): from 14 s (32 atoms, 9 k-points, 4 steps) to 59 s (72 atoms, 6 k-points, 6 steps) on 16 vCPUs (AMD EPYC), summing to 2.9 min.", "r²SCAN single point with band energies, 3 runs (cell with vacuum): from 43 s (32 atoms, 16 k-points, bands at 29 k-points) to 2.0 min (72 atoms, 8 k-points, bands at 22 k-points) on 16 vCPUs (AMD EPYC), summing to 3.5 min.", "r²SCAN single point with band energies, 2 runs (8 atoms, bands at 1 k-point): 12 s (48 k-points) and 14 s (60 k-points) on 4 vCPUs (AMD EPYC).", "HSE06 single point with band energies (8 atoms, 60 k-points, bands at 3 k-points): 15 s on 16 vCPUs (AMD EPYC).", "HSE06 single point, 3 runs (cell with vacuum): from 20 s (24 atoms, 4 k-points) to 99 s (48 atoms, 3 k-points) on 16 vCPUs (AMD EPYC), summing to 2.6 min.", "Together these used 5.3 vCPU-hours.", "These runs were for 3 cuts of its faces together."]}}